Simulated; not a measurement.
{"formula": "CaTi(BO3)2", "space_group": "R-3", "property": "refractive index and optical absorption", "method": {"name": "r²SCAN by independent particles, moved to HSE06's gap, without excitons, local fields, phonons or spin–orbit coupling", "program": "dft", "known_error": "In our tests on 54 crystals with direct gaps over 1.2 eV, it missed the refractive index measured below the gap by 3% on average, while Abbe numbers were about a quarter too high, and absorption near the edge was often only half the measured."}, "notes": ["The onsets share the error of HSE06's gap. In our tests on 35 oxides of early transition metals to which it gave over 4 eV, HSE06's gap was always wider than the measured one, mostly an edge of absorption, by 1.0 eV on average.", "Coordinates of k are in the reciprocal axes of the conventional cell.", "The remaining notes are on the crystal's structure and ground state.", "In a wide-gap oxide of Ti, V, Nb, Ta, Mo or W, the gap in r²SCAN is typically 0 to 15% below the measured edge of absorption, by our tests."], "values": {"refractive_index_at_long_wavelengths": 1.89, "electronic_permittivity": 3.58, "refractive_index_at_589_nm": 1.93, "refractive_index_at_589_nm_by_polarisation": {"across c": 1.97, "along c": 1.86}, "birefringence_at_long_wavelengths": 0.106, "birefringence_at_589_nm": 0.115, "abbe_number": 29, "onset_of_direct_absorption_at_1_per_μm_eV": 4.91, "onset_above_band_gap_eV": 0.01, "onset_of_direct_absorption_at_10_per_μm_eV": 5.04, "direct_absorption_at_589_nm_per_μm": 0, "efficiency_of_an_ideal_solar_cell_0.5_μm_thick_by_direct_absorption_percent": 0.0}, "structure": {"cell": {"a": 4.816, "c": 15.602}, "sites": [["Ca", "3a", 0, 0, 0], ["Ti", "3b", 0, 0, 0.5], ["B", "6c", 0, 0, 0.2385], ["O", "18f", 0.0273, 0.4082, 0.9071]], "relaxed_in": "r²SCAN", "starting_structure": "a calculated one, made by putting other elements into a structure from the Materials Project or the Crystallography Open Database and relaxing it with the learned potential PET-OMat"}, "ground_state": {"method": "r²SCAN", "program": "dft", "energy_above_hull_meV_per_atom": 7, "magnetic_order": "none"}, "notes_on_the_results": {"notes": ["Every transition is moved up by 1.35 eV, which makes the least direct gap 4.91 eV, as in HSE06. That is also its band gap.", "The transition across r²SCAN's least direct gap, at the zone-boundary point k = (0, 0.5, 1), is weak: its Kane energy 2|p|²/m is 0.28 eV, as a mean over polarisations (0.35 across c and 0.16 along c). The first transition at that point whose mean Kane energy is 1 eV or more lies 2.95 eV higher.", "The polarisations' onsets lie close together: their spread, from where one reaches 1 per μm to where all do, is 0.02 eV.", "Up to 12 eV, the mean ε₂, smoothed, has 5 peaks, of which the lowest in energy and the most prominent are 4.7 at 5.3 eV, 3.9 at 6.0 eV, 3.2 at 8.0 eV and 3.4 at 8.9 eV."]}, "run_times": {"this_property": ["HSE06 single point with band energies (10 atoms, 4×4×4 k-mesh, bands at 2 k-points): 12 s on 16 vCPUs (AMD EPYC).", "r²SCAN single point with independent-particle optics, 2 runs (10 atoms, 196 k-points): 9 s (1 k-point for the optics, 27 empty bands) and 1.7 min (36 empty bands) on 4 vCPUs (AMD EPYC).", "Together these used 10 vCPU-minutes."]}}